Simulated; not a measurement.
{"formula": "NbVFe4", "space_group": "F-43m", "property": "optical response and colour of a metal", "method": {"name": "r²SCAN", "program": "dft", "known_error": "In our tests on 21 metals, its reflectance near 633 nm missed the measured one by 4 percentage points in the median, but by 19 to 28 in copper, TiN and AuAl₂, and in an earlier test by 38 in VN."}, "notes": ["The spectrum is that of independent particles, without local fields or spin–orbit coupling. The free electrons' damping isn't calculated, but taken as 0.1 eV. The transitions between bands are smeared by 0.1 eV, and their lifetimes, which would smooth peaks and dips, are left out.", "A reflectance is a flat surface's at normal incidence, and the colour is that of its mirror reflection in daylight. They and ε are means over polarisations. The film is free-standing and has that mean ε, and the sunlight is AM1.5G. The sphere is far smaller than the wavelength, and a value for a range is a mean over photon energy. The dip is the lowest clear local minimum from 390 to 750 nm, and its place is only rough.", "These are the figures of the magnetic order that is given, and can change much with that order. The plasma energy and colour can be far off if the moments are false.", "The lowest plasmon is taken as the first energy at which ε₁ rises through zero with an ε₂ under 2, or under 5 if that zero is sharp. The strongest peak of energy loss can lie far higher. Over 8 eV ε₁ often grazes zero, so the plasmon can be many eV wide, and another zero could have counted. Its energy hasn't been tested against measurement.", "The remaining notes are on the crystal's structure and ground state.", "r²SCAN puts the magnetic metals Cr, Fe and Co too low in energy beside many of their compounds, so one that has been made can seem unstable, most of all where that element is among its competing phases.", "r²SCAN can give a metal moments that are too large, or that the real one lacks, and can choose the wrong order."], "caution": "The crystal's structure or ground state is in some doubt; see the notes after the results.", "values": {"unscreened_plasma_energy_of_free_electrons_eV": 3.13, "lowest_plasmon_eV": 9.75, "interband_onset_eV": null, "reflectance_percent": {"450 nm": 55, "550 nm": 58, "633 nm": 61, "650 nm": 62}, "permittivity_at_633_nm": {"ε1": -3.2, "ε2": 27}, "dip_in_reflectance": {"wavelength_nm": 390, "reflectance_percent": 51}, "interband_ε2": {"0.5 eV": 87, "0.75 eV": 61, "1 eV": 39, "1.25 eV": 41, "1.5 eV": 41, "2 eV": 27, "3 eV": 18, "5 eV": 8.7}, "plasmonic_quality_−ε1/ε2_at_633_nm": 0.12, "colour_CIELAB": {"L*": 81, "a*": 0, "b*": 3, "C*": 3}, "sunlight_absorbed_by_an_opaque_piece_percent": 38, "daylight_through_a_10_nm_film_percent": 17, "absorption_of_a_small_sphere_in_water_um2_per_um3": {"400 to 700 nm": 12, "700 to 1350 nm": 3.4}, "mean_interband_ε2_from_800_to_2500_nm": 50}, "structure": {"cell": {"a": 6.784}, "sites": [["Nb", "4a", 0, 0, 0], ["V", "4c", 0.25, 0.25, 0.25], ["Fe", "16e", 0.6248, 0.6248, 0.6248]], "relaxed_in": "r²SCAN", "starting_structure": "a calculated one from the Alexandria database"}, "ground_state": {"method": "r²SCAN", "program": "dft", "energy_above_hull_meV_per_atom": 107, "magnetic_order": "ferrimagnetic", "kind_of_order_is_decided_in_this_method": false}, "notes_on_the_results": {"notes": ["The mean ε₁ first rises through zero at 0.94 eV, but with an ε₂ of 42 that is too damped to count as a plasmon. The lowest zero that is sharp, or has little loss, is the plasmon at 9.75 eV.", "The mean ε₂ of the transitions between bands is already over 1 at 0.3 eV, the lowest energy that is looked at, so no onset is given. A clear window, in which it stays under 1 just above the plasmon, is looked for only where the plasmon lies under 5 eV.", "The absorption of a small sphere of it in water has no strong, clear peak between 0.5 and 5 eV, but rises to 49 μm² per μm³ by 5 eV. The sphere's plasmon needs ε₁ near −3.5 and a small ε₂.", "The remaining notes are on the crystal's structure and ground state.", "The magnetic order is undecided, since the lowest states are too close to rank with confidence."]}, "run_times": {"this_property": ["r²SCAN single point with independent-particle optics (6 atoms, 11×11×11 k-mesh, 106 bands, k·p interpolation between the k-points, spin-polarised): 1.7 min on 4 vCPUs (AMD EPYC)."]}}